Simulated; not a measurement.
{"title": "On β-ZrF₄(100) with one added ZrF₄ unit, one Zr atom takes 1 OCH₃ in exchange for the surface's halide", "sort": "ligand exchange", "process": "A model of a step in thermal atomic layer etching. Materials and reagents are varied systematically, so this pair needn't be a known or workable etch.", "surface": "β-ZrF₄(100) with one added ZrF₄ unit. The reacting atom is the added Zr. As prepared it has 6 F as neighbours, of which 2 F are terminal. But the starting surface here is a rebuilt form that a search found, 0.06 eV below the prepared one in r²SCAN+rVV10, in which the Zr atom has 6 F as neighbours.", "notation": "Each energy is that of its equation's right side less the left, so it's negative where energy is released. What isn't in square brackets is a gas.", "series": [{"series": "On fluorides and fluorinated surfaces, a metal atom takes 1 OCH₃ in exchange for the surface's halide", "what_changes": "the surface", "here": "β-ZrF₄(100) with one added ZrF₄ unit"}, {"series": "On surfaces of ZrF₄, a metal atom takes 1 OCH₃ in exchange for the surface's halide", "what_changes": "the face or the site", "here": "β-ZrF₄(100) with one added ZrF₄ unit"}, {"series": "On β-ZrF₄(100) with one added ZrF₄ unit, one Zr atom takes 1 of an anionic ligand in exchange for the surface's halide", "what_changes": "the ligand", "here": "OCH₃"}, {"series": "On β-ZrF₄(100) with one added ZrF₄ unit, one Zr atom takes one OCH₃ after another", "what_changes": "their number", "here": 1}], "method": {"slab": "The slab was cut from the crystal, at r²SCAN+rVV10's lattice, as a stoichiometric and nonpolar one whose ending the learned potential PET-MAD chose. Both its sides were relaxed in r²SCAN+rVV10 before its lowest atoms were held. One formula unit was then put on top, in the lowest place that the potential found, as a model of a rough surface. A search with that potential then led to a lower form of its top, which DFT confirmed and relaxed. For this record DFT relaxed all but the 54 held atoms of the slab's 165 (Zr₃₃F₁₃₂), in a periodic cell of 12.59 by 12.59 Å at 75° (1.54 nm²) that is 35 Å high.", "dft": "Plane-wave PAW DFT in our DFT code, with a cutoff of 570 eV (around which the plane waves fade out), the Γ point alone, Gaussian smearing of 0.02 eV and a dipole correction. Each gas is one molecule in a box, at the same cutoff. Structures were converged on r²SCAN+rVV10's own forces, to 0.03 eV/Å unless a doubt says otherwise, by our optimiser, in which a learned potential only chooses the next point. Each energy is then a single point with a search for lower electronic states, magnetic ones included. The values in HSE06-D3(BJ), rev-vdW-DF2, RPBE and ωB97M-V are such single points on r²SCAN+rVV10's structures, and not those methods' own minima or saddles. RPBE has no dispersion term, so can put a state that dispersion binds, as it does a large adsorbed molecule, far too high.", "search": "Each changed surface was searched with the potential PET-MAD-S 1.6, learned from r²SCAN without spin, with D3(BJ) added, in 144 to 480 relaxations from random starts, short hot dynamics, ligands placed anew and hops of anions. Only forms in which every ligand is whole and bonded to the reacting atom, and no other metal atom has moved by over 1.6 Å, were counted. Those counts include a deeper search, from new starts and with more moves of anions, for the surface without its Zr atom and 4 F. The vacancy was also searched without the limit on moves, which gained 0.1 eV at most. More starts were then made from these states' forms and their relatives' (with other ligands, or more or fewer, on this slab or a like one), and most were first relaxed and ranked with a second learned potential. Such a start led DFT to the given form of [the starting surface]. This record's counts and times leave out that ranking, and the starts that weren't kept. Molecules' shapes and spins were searched with the learned potential OrbMol-v2. DFT relaxed the lowest one or few of each, and its own lowest is given. A lower form may exist.", "crystal": "The bulk crystal is ZrF₄ in the space group C2/c, relaxed in r²SCAN+rVV10, with a 3×3×4 mesh of k-points."}, "known_errors": ["This sort missed our check against the temperatures at which chlorosilanes and TiCl₄ begin to etch fluoride powders, which tests only an order. Over 17 cases, the energy of an atom's whole removal from one flat face in r²SCAN+rVV10 put 28 of 38 like pairs (74%) in the measured order, where the mark was 75% and chance gives 50%. Those cases rest on seven slabs, and no other ligand or sort of surface was tested.", "A search with twice the effort and another seed led DFT to a form of one of the changed surfaces over 0.1 eV lower in 11 of 46 repeated cases (by up to 1.33 eV). Those repeats were made without any deeper search. On halides, slabs with 1.5 to 2.1 times the atoms changed 12 cases' energies by 0.076 eV on average (2.1% of their mean size), and by at most 0.22. VASP, on the same structures and where it found the same total moments, changed 26 cases' energies by 0.035 eV on average (1.3% of their mean size), and by at most 0.18. A finer k-mesh changed 24 cases' energies by 0.007 eV on average (0.2% of their mean size), and by at most 0.08.", "With two or more ligands on the atom, one search alone can miss a far lower form. ", "Molecules and crystals passed our check of the changes between like cases, against measured or tabulated enthalpies, which include the vibrations that these energies lack. r²SCAN+rVV10's mean errors, with their shares of the enthalpies' mean size, were 0.17 eV (5%) for 19 sublimations of halides, 0.10 eV (9%) for 13 gaseous dimers and adducts, 0.31 eV (33%) for 9 gas reactions that each exchange two to four F for Cl (half of it from InF₃ alone) and 0.33 eV (35%) for 4 reactions that form gaseous acetylacetonates. In the first two groups its values mostly lie above the enthalpies. On r²SCAN+rVV10's structures the four shares were 4, 8, 50 and 52% in HSE06-D3(BJ); 11, 10, 39 and 46% in rev-vdW-DF2; 43, 42, 41 and 53% in RPBE; 4, 5, 35 and 24% in ωB97M-V.", "Energies are electronic ones, extrapolated to no smearing, with no zero-point, thermal or entropy terms and no spin–orbit coupling. They hold for this slab and coverage, and the slab's size wasn't varied for this case.", "These are differences between minima. No barrier was calculated, nor any decomposition of the ligands, and each gas is the one written molecule, though some would condense or form larger ones."], "values": [{"quantity": "energy to take up the last ligand from its acid", "definition": "[the starting surface] + CH₃OH → [the surface with 1 OCH₃ on its Zr atom and 1 F fewer] + HF", "eV": {"r²SCAN+rVV10": 0.1, "HSE06-D3(BJ)": -0.08, "rev-vdW-DF2": -0.08, "RPBE": -0.18, "ωB97M-V": 0.1}, "agreement": "The 4 methods with dispersion disagree on the sign, and span 0.18 eV. RPBE, without dispersion, has the opposite sign to r²SCAN+rVV10."}, {"quantity": "energy for the atom to leave with its ligands", "definition": "[the surface with 1 OCH₃ on its Zr atom and 1 F fewer] → [the surface without its Zr atom and 4 F] + ZrF₃(OCH₃)", "eV": {"r²SCAN+rVV10": 2.38, "HSE06-D3(BJ)": 1.94, "rev-vdW-DF2": 1.64, "RPBE": -0.27, "ωB97M-V": 2.37}, "agreement": "The 4 methods with dispersion agree on the sign, and span 0.74 eV, or 31% of r²SCAN+rVV10's value. RPBE, without dispersion, has the opposite sign to r²SCAN+rVV10."}, {"quantity": "energy for the atom to leave as its plain halide", "definition": "[the starting surface] → [the surface without its Zr atom and 4 F] + ZrF₄", "eV": {"r²SCAN+rVV10": 2.1, "HSE06-D3(BJ)": 1.54, "rev-vdW-DF2": 1.21, "RPBE": -0.87, "ωB97M-V": 2.12}, "agreement": "The 4 methods with dispersion agree on the sign, and span 0.91 eV, or 43% of r²SCAN+rVV10's value. RPBE, without dispersion, has the opposite sign to r²SCAN+rVV10."}, {"quantity": "energy of the whole removal from this site", "definition": "[the starting surface] + CH₃OH → [the surface without its Zr atom and 4 F] + ZrF₃(OCH₃) + HF", "eV": {"r²SCAN+rVV10": 2.48, "HSE06-D3(BJ)": 1.86, "rev-vdW-DF2": 1.55, "RPBE": -0.45, "ωB97M-V": 2.47}, "agreement": "The 4 methods with dispersion agree on the sign, and span 0.93 eV, or 38% of r²SCAN+rVV10's value. RPBE, without dispersion, has the opposite sign to r²SCAN+rVV10."}, {"quantity": "energy of the whole removal from the bulk crystal", "definition": "[one Zr atom's share of the bulk crystal] + CH₃OH → ZrF₃(OCH₃) + HF", "eV": {"r²SCAN+rVV10": 2.97, "HSE06-D3(BJ)": 2.61, "rev-vdW-DF2": 2.23, "RPBE": 0.79, "ωB97M-V": 2.97}, "agreement": "The 4 methods with dispersion agree on the sign, and span 0.74 eV, or 25% of r²SCAN+rVV10's value. RPBE, without dispersion, has the same sign as r²SCAN+rVV10."}, {"quantity": "energy to take up the last ligand from another reagent", "definition": "[the starting surface] + Si(CH₃)₃(OCH₃) → [the surface with 1 OCH₃ on its Zr atom and 1 F fewer] + SiF(CH₃)₃", "eV": {"r²SCAN+rVV10": -0.45, "HSE06-D3(BJ)": -0.59, "rev-vdW-DF2": -0.59, "RPBE": -0.8, "ωB97M-V": -0.41}, "agreement": "The 4 methods with dispersion agree on the sign, and span 0.18 eV, or 40% of r²SCAN+rVV10's value. RPBE, without dispersion, has the same sign as r²SCAN+rVV10."}, {"quantity": "energy of the whole removal from this site by that reagent", "definition": "[the starting surface] + Si(CH₃)₃(OCH₃) → [the surface without its Zr atom and 4 F] + ZrF₃(OCH₃) + SiF(CH₃)₃", "eV": {"r²SCAN+rVV10": 1.93, "HSE06-D3(BJ)": 1.35, "rev-vdW-DF2": 1.05, "RPBE": -1.07, "ωB97M-V": 1.95}, "agreement": "The 4 methods with dispersion agree on the sign, and span 0.90 eV, or 47% of r²SCAN+rVV10's value. RPBE, without dispersion, has the opposite sign to r²SCAN+rVV10."}], "notes": ["HSE06-D3(BJ), rev-vdW-DF2 and above all RPBE put the prepared surface below the rebuilt one, which shifts their values wherever only one side is rebuilt.", "In the search for the surface with 1 OCH₃ on its Zr atom and 1 F fewer, the learned potential met a form 0.11 eV below its own lowest, in which a ligand was no longer bonded to the reacting atom, and which DFT didn't calculate. That form was passed over, so the state may be metastable."], "states": {"about": "All of these are r²SCAN+rVV10's, unless a key names another method. An atom's number is its place in the cell, and a bonded neighbour is any atom within about 1.3 times the sum of the covalent radii. A slab's gap and edges are those of the whole thin slab at its k-points, surface states and underside included, so they aren't the material's own. Where a molecule has no bound empty level, its LUMO is a state of its box. The dipole is the whole cell's, and is positive where its positive end is on top. Numbers differ from state to state. Positions are those of the reacting atom, its ligands and their bonded neighbours, or of the atoms around a vacancy, with the vacuum along +z.", "each": [{"state": "the starting surface", "formula": "Zr₃₃F₁₃₂", "other_starts_relaxed_by_dft_lie_higher_by_eV": [0.06], "bonded_neighbours_Å": {"Zr161": "F164 1.88, F146 2.00, F165 2.04, F162 2.07, F141 2.07, F163 2.08"}, "bonds_that_tie_it_to_the_surface_Å": {"Zr161": [2.0, 2.04, 2.07, 2.07, 2.08]}, "bader_charges_e": {"Zr161": 2.88}, "gap_eV": {"r²SCAN+rVV10": 5.35, "HSE06-D3(BJ)": 6.89}, "band_edges_from_the_vacuum_eV": {"r²SCAN+rVV10": {"highest_filled": -10.2, "lowest_empty": -4.84}, "HSE06-D3(BJ)": {"highest_filled": -11.37, "lowest_empty": -4.48}}, "dipole_e_Å": 0.36, "positions_Å": "F141 9.02 8.54 17.37; F146 10.94 7.50 18.76; Zr161 9.47 8.69 19.39; F162 7.69 9.72 19.18; F163 10.50 10.39 18.79; F164 9.75 8.88 21.24; F165 8.31 7.00 19.41"}, {"state": "the surface with 1 OCH₃ on its Zr atom and 1 F fewer", "formula": "Zr₃₃CH₃OF₁₃₁", "other_starts_relaxed_by_dft_lie_higher_by_eV": [0.06, 0.06, 0.11], "bonded_neighbours_Å": {"Zr161": "F163 1.88, F162 1.90, F146 2.07, F164 2.11, F141 2.16, O165 2.22"}, "bonds_that_tie_it_to_the_surface_Å": {"Zr161": [2.07, 2.11, 2.16]}, "ligands'_bonds_to_metal_atoms_Å": ["OCH₃: O165–Zr23 2.10, O165–Zr161 2.22"], "rise_from_its_starting_place_Å": 0.36, "bader_charges_e": {"Zr161": 2.84, "O165": -1.2, "sum over the ligands": -0.58}, "gap_eV": {"r²SCAN+rVV10": 4.33, "HSE06-D3(BJ)": 5.59}, "band_edges_from_the_vacuum_eV": {"r²SCAN+rVV10": {"highest_filled": -9.37, "lowest_empty": -5.04}, "HSE06-D3(BJ)": {"highest_filled": -10.29, "lowest_empty": -4.7}}, "dipole_e_Å": 0.19, "positions_Å": "Zr23 11.18 11.18 17.03; F141 8.03 9.59 18.56; F146 10.56 7.78 18.17; Zr161 9.62 8.73 19.75; F162 8.93 9.91 21.08; F163 10.70 7.81 20.97; F164 8.31 7.12 19.38; O165 10.72 10.49 18.95; C166 10.79 11.70 19.75; H167 11.23 12.52 19.16; H168 9.80 12.00 20.08; H169 11.46 11.53 20.59"}, {"state": "CH₃OH", "formula": "CH₄O", "bonded_neighbours_Å": {"H1": "O2 0.96"}, "bader_charges_e": {"H1": 0.56, "O2": -1.11}}, {"state": "HF", "formula": "HF", "bonded_neighbours_Å": {"H1": "F2 0.92"}, "bader_charges_e": {"H1": 0.72, "F2": -0.72}}, {"state": "the surface without its Zr atom and 4 F", "formula": "Zr₃₂F₁₂₈", "other_starts_relaxed_by_dft_lie_higher_by_eV": [0.28], "bonded_neighbours_Å": {"F141": "Zr21 1.88", "F160": "Zr23 1.87", "Zr21": "F141 1.88, F142 1.91, F114 2.12, F111 2.14, F127 2.17, F110 2.21, F128 2.25", "Zr30": "F147 1.87, F128 2.02, F117 2.04, F134 2.04, F139 2.05, F109 2.12", "Zr26": "F148 1.87, F118 2.07, F122 2.08, F120 2.08, F125 2.10, F126 2.15, F121 2.20", "Zr22": "8 F at 2.07 to 2.14"}, "gap_eV": {"r²SCAN+rVV10": 5.56, "HSE06-D3(BJ)": 7.06}, "dipole_e_Å": 0.02, "positions_Å": "Zr21 5.99 9.62 17.95; Zr22 8.85 8.41 15.14; Zr26 12.36 7.21 17.04; Zr30 7.30 5.73 17.91; F141 6.92 10.15 19.50; F160 11.33 11.30 18.92"}, {"state": "ZrF₃(OCH₃)", "formula": "ZrCH₃OF₃", "bonded_neighbours_Å": {"Zr1": "O5 1.90, F4 1.91, F3 1.91, F2 1.91"}, "bader_charges_e": {"Zr1": 2.71, "F2": -0.71, "F3": -0.7, "F4": -0.7, "O5": -1.23}, "homo_lumo_gap_eV": {"r²SCAN+rVV10": 6.63, "HSE06-D3(BJ)": 7.82}, "positions_Å": "Zr1 7.88 7.59 8.80; F2 6.96 6.05 8.13; F3 7.50 7.82 10.66; F4 9.77 7.37 8.55; O5 7.30 9.13 7.85; C6 6.89 10.28 7.16; H7 7.75 10.81 6.76; H8 6.34 10.94 7.83; H9 6.23 9.99 6.33"}, {"state": "ZrF₄", "formula": "ZrF₄", "bonded_neighbours_Å": {"Zr1": "F5 1.90, F3 1.90, F2 1.90, F4 1.90"}, "bader_charges_e": {"Zr1": 2.75, "F5": -0.69}}, {"state": "Si(CH₃)₃(OCH₃)", "formula": "SiC₄H₁₂O", "bonded_neighbours_Å": {"Si1": "O14 1.65, C6 1.86, C10 1.87, C2 1.87"}, "bader_charges_e": {"Si1": 3.05, "C10": -0.73, "O14": -1.42}}, {"state": "SiF(CH₃)₃", "formula": "SiC₃H₉F", "bonded_neighbours_Å": {"Si1": "F2 1.61, C11 1.86, C3 1.86, C7 1.86"}, "bader_charges_e": {"Si1": 3.06, "F2": -0.88, "C11": -0.75}}]}, "run_times": ["r²SCAN+rVV10 relaxation in our DFT code, with the learned potential PET-MAD choosing the steps, 10 runs (160 to 169 atoms): 61 to 189 s each on 16 vCPUs (AMD EPYC, AMD EPYC 9755, Intel Xeon).", "r²SCAN+rVV10 single point in our DFT code, with a search for lower electronic states, 10 runs (160 to 169 atoms): 142 to 474 s each on 16 vCPUs (AMD EPYC, AMD EPYC 9755, Intel Xeon).", "search for low forms with the learned potential PET-MAD and D3(BJ), 5 runs (160 to 169 atoms): 2,609 to 4,687 s each on 16 vCPUs (AMD EPYC, Intel Xeon).", "search for low forms with the learned potential PET-MAD and D3(BJ) (165 atoms): 3,458 s on 32 vCPUs (AMD EPYC).", "rev-vdW-DF2 single point in our DFT code, with a search for lower electronic states, 4 runs (160 to 169 atoms): 96 to 250 s each on 16 vCPUs (AMD EPYC, AMD EPYC 9755, Intel Xeon).", "RPBE single point in our DFT code, with a search for lower electronic states, 4 runs (160 to 169 atoms): 76 to 146 s each on 16 vCPUs (AMD EPYC, AMD EPYC 9755).", "HSE06-D3(BJ) single point in our DFT code, with a search for lower electronic states (165 atoms): 23 s on one H100.", "ωB97M-V single point in our DFT code, with a search for lower electronic states, 2 runs (165 to 169 atoms): 79 to 86 s each on one H100.", "HSE06-D3(BJ) single point in our DFT code, with a search for lower electronic states (169 atoms): 712 s on 16 vCPUs (AMD EPYC).", "a run of our DFT code that needed more memory (169 atoms): 1,349 s on 16 vCPUs (Intel Xeon).", "search for a molecule's low forms with the learned potential OrbMol-v2, 6 runs (2 to 18 atoms): 9 to 34 s each on 8 vCPUs (AMD EPYC, Intel Xeon).", "r²SCAN+rVV10 relaxation of a molecule in our DFT code, with the learned potential OrbMol-v2 choosing the steps, 6 runs (2 to 18 atoms): 12 to 41 s each on 16 vCPUs (AMD EPYC, Intel Xeon).", "r²SCAN+rVV10 single point of a molecule in our DFT code, with a search for lower electronic states, 6 runs (2 to 18 atoms): 32 to 195 s each on 8 vCPUs (AMD EPYC, Intel Xeon).", "rev-vdW-DF2 single point of a molecule in our DFT code, with a search for lower electronic states, 6 runs (2 to 18 atoms): 18 to 96 s each on 8 vCPUs (AMD EPYC, Intel Xeon).", "RPBE single point of a molecule in our DFT code, with a search for lower electronic states, 6 runs (2 to 18 atoms): 9 to 71 s each on 8 vCPUs (AMD EPYC, Intel Xeon).", "HSE06-D3(BJ) single point of a molecule in our DFT code, with a search for lower electronic states, 3 runs (2 to 14 atoms): 19 to 38 s each on 8 vCPUs (AMD EPYC).", "ωB97M-V single point of a molecule in our DFT code, with a search for lower electronic states, 2 runs (2 to 6 atoms): 66 to 80 s each on 8 vCPUs (AMD EPYC).", "HSE06-D3(BJ) single point in our DFT code, with a search for lower electronic states, 2 runs (160 atoms): 21 to 22 s each on one H200.", "ωB97M-V single point in our DFT code, with a search for lower electronic states, 2 runs (160 atoms): 59 to 61 s each on one H200.", "HSE06-D3(BJ) single point of a molecule in our DFT code, with a search for lower electronic states (9 atoms): 92 s on 16 vCPUs (Intel Xeon).", "ωB97M-V single point of a molecule in our DFT code, with a search for lower electronic states (9 atoms): 80 s on 16 vCPUs (AMD EPYC).", "HSE06-D3(BJ) single point of a molecule in our DFT code, with a search for lower electronic states, 2 runs (5 to 18 atoms): 10 to 12 s each on one H200.", "ωB97M-V single point of a molecule in our DFT code, with a search for lower electronic states, 3 runs (5 to 18 atoms): 14 to 20 s each on one H200.", "a run of our DFT code that needed more memory (14 atoms): 55 s on 8 vCPUs (AMD EPYC).", "r²SCAN+rVV10 single point of the bulk crystal in our DFT code, with a search for lower electronic states (30 atoms): 18 s on 16 vCPUs (AMD EPYC).", "rev-vdW-DF2 single point of the bulk crystal in our DFT code, with a search for lower electronic states (30 atoms): 11 s on 16 vCPUs (AMD EPYC).", "RPBE single point of the bulk crystal in our DFT code, with a search for lower electronic states (30 atoms): 10 s on 16 vCPUs (AMD EPYC).", "HSE06-D3(BJ) single point of the bulk crystal in our DFT code, with a search for lower electronic states (30 atoms): 23 s on one H200.", "ωB97M-V single point of the bulk crystal in our DFT code, with a search for lower electronic states (30 atoms): 36 s on one H200."]}